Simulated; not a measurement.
{"material": "amorphous SiO₂/largely crystalline HfO₂ with an oxide layer of P, at 3.6×10¹⁴ cations/cm²", "family": "thinner and thicker dipole layers between amorphous silica and largely crystalline hafnia", "design": {"dopant": "P", "codopant": null, "share": 50, "cations": 4}, "added_cations_1e14_per_cm2": {"P": 3.63}, "method": "Learned potentials made this structure. NEP89 quenched the two films, and PET-MAD relaxed them, and then, with every mass set to 25 u, melted the middle of the stack at 5000 K, held it at 3200 K for 4.5 ps, cooled it to 1400 K in 9 ps and then to 100 K, and relaxed it. r²SCAN at 500 eV (PAW, Γ point, dipole correction) then relaxed it for up to 12 steps, towards 0.12 eV/Å. Atoms tagged 0 stayed where the potentials put them, and those tagged 2 moved as one body. The undoped stacks' and crystalline oxides' values were calculated beforehand in the DFT code, with the same PAW files. A threshold shift is the vacuum step of a blank, which is the same stack with a layer of HfO₂, less this stack's. In trials with P alone, at eight cations a cell, no chain of bonds joined the silica to the hafnia in 3 of 16 cells. The shift of such a cell is that of two separate faces with the oxide between them, and not of a bonded gate stack. The blank's layer has as many cations as this one. What HSE06 adds to the blank is taken from a blank with eight. No cell was tested for whether bonds still join the silica to the hafnia.", "check_against_measurements": "At this dose the method failed its check. With La, Al and Y, mean shifts from the blank were 0.165 V off, where predicting no shift gives 0.166, though the three came out in the measured order. From the stack with no layer, which wasn't the check's zero, they were 0.05 V off. The measured values were interpolated or scaled from other doses, and the other elements and quantities are unchecked at this one. No measured shift was compared for P.", "limits": "There is no silicon channel, gate metal or fixed charge, and the layer was put at the interface by hand. The potentials have no explicit long-range electrostatics. PET-MAD's energies favour large dipoles more than r²SCAN's do, so it probably exaggerates differences between layers. The slab's free faces can set its gap. The melt's height is fixed by an assumed volume for each oxide, which the added thickness mostly repeats.", "note": "This is one small glass. Its step scatters from glass to glass by 0.6 to 1.2 V, depending on the layer, so only the mean of many is a prediction. A state's shares are as the DFT code divides it among the atoms, and another division would give other shares.", "zero_of_the_shifts": "The blank only adds HfO₂ to HfO₂, which should shift nothing, yet its vacuum step lies 0.21 ± 0.05 V from that of the stack with no layer, for an unknown cause. So the zero of these shifts is unsure by about that much, and those from the blank were mostly more negative than the measured ones.", "threshold_shift_of_all_cells_V": {"mean": -0.43, "standard_error": 0.091, "cells": 123, "mean_from_the_stack_with_no_layer": -0.207}, "r2SCAN": {"vacuum_step_hafnia_less_silica_eV": -0.574, "slab_gap_eV": 4.392, "highest_filled_state_shares": {"Si": 0.0, "O": 0.95, "Hf": 0.05, "P": 0.0}, "lowest_empty_state_shares": {"Si": 0.0, "O": 0.37, "Hf": 0.63, "P": 0.0}, "threshold_shift_V": -1.365, "largest_force_left_eV_per_angstrom": 0.109, "dopants": {"P": {"effective_coordination_number": 3.95, "oxygen_bond_angstrom": 1.536, "share_of_its_oxygens_on_Si": 0.13, "share_of_its_oxygens_on_Hf": 0.8}}, "Si_O_Si_bridges": 46, "oxygens_on_one_Si": 4, "O_O_bonds": 0}, "structure_from_the_learned_potentials": {"cell_angstrom": [10.5, 10.5, 29.0], "elements": "Si O O Si O O O O O O O O O O Si O O O O Si O Si O Si O O O Si O O Si O Si Si O O O O O Si O O Si Si Si Si Si O O O O O O Si Si O O O Si Si Si Si O O O O O O Si Si O O O O O Hf O O Hf Hf O O O Hf Hf O Hf O Hf O O Hf O O O O O O O O O O Hf Hf O Hf O Hf Hf Hf O O Hf O O O O O O O O Hf O O O O O O Hf O O Hf O Hf Hf O Hf O Hf Hf Hf O O O P O O O O O O P O O O O P P", "tags": "01100000110010110111111101010010011001101110101111100110110000110000011012222112121222122211122222122121112111112111221112112121122211112221212211111111111111", "positions_angstrom": [[5.218, 5.362, 8.258], [1.182, 6.142, 11.999], [7.945, 3.834, 9.559], [4.324, 3.213, 6.369], [1.137, 1.319, 6.185], [6.629, 0.207, 6.387], [0.399, 10.289, 8.339], [4.559, 6.758, 7.699], [2.168, 4.423, 10.31], [2.431, 1.314, 12.898], [2.836, 3.386, 5.727], [2.194, 7.564, 6.915], [0.79, 8.063, 10.195], [7.838, 1.337, 8.504], [1.422, 3.182, 9.581], [9.62, 5.889, 10.307], [4.456, 1.588, 6.498], [9.048, 9.271, 10.034], [6.05, 6.925, 12.102], [9.426, 1.317, 12.364], [5.365, 5.552, 9.84], [4.427, 9.789, 9.709], [3.592, 0.142, 10.781], [5.539, 2.803, 11.782], [0.028, 6.51, 5.766], [9.885, 10.274, 12.329], [10.154, 7.907, 7.92], [0.08, 6.909, 11.135], [5.563, 3.87, 5.493], [4.366, 4.037, 7.792], [1.484, 2.49, 13.545], [4.326, 9.26, 6.546], [7.028, 4.199, 6.195], [9.327, 4.665, 9.304], [9.58, 7.69, 12.136], [3.38, 8.829, 8.911], [7.637, 2.713, 6.403], [5.407, 8.943, 10.668], [4.007, 2.678, 11.326], [1.472, 2.885, 6.463], [3.751, 5.695, 11.96], [7.457, 9.211, 12.188], [5.967, 8.564, 12.156], [0.607, 7.782, 6.597], [2.304, 4.999, 11.836], [0.201, 0.11, 6.718], [8.962, 9.103, 11.667], [5.984, 4.325, 12.031], [0.019, 2.364, 12.849], [8.223, 1.36, 13.482], [5.207, 9.035, 13.5], [1.792, 2.91, 8.055], [9.182, 0.542, 6.406], [5.282, 5.673, 11.448], [7.781, 2.231, 9.851], [9.522, 5.233, 7.816], [6.371, 2.055, 10.636], [1.686, 1.846, 10.436], [10.381, 8.952, 9.152], [7.81, 1.194, 6.903], [5.103, 0.162, 6.939], [3.623, 8.076, 7.485], [10.362, 3.476, 9.598], [8.853, 1.698, 10.929], [5.194, 0.178, 8.547], [0.514, 9.245, 5.882], [6.644, 5.122, 7.49], [0.252, 3.848, 5.99], [9.777, 5.136, 6.229], [2.934, 1.455, 11.371], [2.072, 3.917, 13.023], [8.309, 4.967, 5.507], [9.999, 1.811, 18.439], [5.501, 8.461, 21.682], [5.502, 5.742, 21.498], [2.004, 6.996, 23.08], [2.003, 5.743, 21.498], [3.562, 6.419, 15.524], [5.675, 5.589, 19.381], [5.499, 1.741, 23.071], [5.551, 7.486, 19.257], [3.749, 0.448, 23.436], [9.299, 6.753, 16.469], [7.25, 9.579, 21.968], [0.251, 4.334, 21.986], [1.998, 3.216, 21.689], [10.487, 8.168, 17.423], [7.247, 2.888, 23.506], [8.998, 1.741, 23.074], [9.0, 3.219, 21.693], [9.219, 1.167, 15.782], [3.631, 3.181, 18.302], [3.794, 9.831, 19.731], [7.25, 8.143, 23.502], [1.994, 0.493, 21.485], [9.005, 5.747, 21.504], [8.997, 0.494, 21.485], [2.003, 8.463, 21.682], [2.035, 4.356, 17.83], [0.248, 2.888, 23.507], [5.499, 0.49, 21.484], [1.354, 2.278, 15.114], [3.75, 4.331, 21.978], [2.22, 0.383, 19.406], [0.18, 4.329, 19.87], [5.549, 0.819, 19.266], [3.752, 8.145, 23.501], [1.763, 5.644, 19.226], [5.222, 9.524, 15.475], [8.956, 0.184, 19.341], [7.127, 9.74, 19.797], [3.785, 4.697, 19.817], [5.501, 6.995, 23.081], [7.412, 5.282, 15.72], [5.964, 7.709, 16.198], [4.998, 3.705, 15.043], [7.247, 0.446, 23.441], [3.754, 5.7, 23.453], [5.664, 2.062, 13.24], [8.944, 4.421, 17.494], [5.329, 2.241, 17.938], [3.752, 9.579, 21.964], [7.257, 4.418, 19.87], [7.633, 1.752, 19.388], [7.252, 5.7, 23.458], [0.859, 10.037, 17.276], [9.002, 8.466, 21.69], [0.425, 7.078, 18.914], [6.76, 8.437, 18.083], [5.501, 3.215, 21.686], [0.259, 5.7, 23.461], [1.997, 1.741, 23.073], [5.708, 10.052, 17.546], [5.392, 5.663, 15.868], [8.942, 3.439, 19.259], [2.306, 1.646, 17.775], [0.252, 9.581, 21.966], [0.246, 0.446, 23.441], [9.004, 6.998, 23.086], [0.601, 1.396, 16.746], [7.25, 4.333, 21.983], [7.242, 10.226, 15.14], [3.748, 2.889, 23.502], [0.256, 8.144, 23.5], [7.965, 1.029, 14.973], [2.925, 7.037, 17.91], [3.455, 8.827, 16.148], [4.706, 1.115, 15.283], [3.678, 1.862, 19.838], [6.97, 2.216, 15.37], [0.327, 9.992, 19.867], [2.817, 7.439, 16.435], [1.345, 7.523, 16.029], [4.999, 4.9, 17.569], [8.741, 9.167, 17.92], [7.408, 6.327, 18.005], [5.485, 2.298, 14.774], [8.308, 5.691, 16.897]]}, "structure_after_r2SCAN": {"cell_angstrom": [10.5, 10.5, 29.0], "elements": "Si O O Si O O O O O O O O O O Si O O O O Si O Si O Si O O O Si O O Si O Si Si O O O O O Si O O Si Si Si Si Si O O O O O O Si Si O O O Si Si Si Si O O O O O O Si Si O O O O O Hf O O Hf Hf O O O Hf Hf O Hf O Hf O O Hf O O O O O O O O O O Hf Hf O Hf O Hf Hf Hf O O Hf O O O O O O O O Hf O O O O O O Hf O O Hf O Hf Hf O Hf O Hf Hf Hf O O O P O O O O O O P O O O O P P", "tags": "01100000110010110111111101010010011001101110101111100110110000110000011012222112121222122211122222122121112111112111221112112121122211112221212211111111111111", "positions_angstrom": [[5.218, 5.362, 8.258], [1.216, 6.162, 11.961], [7.98, 3.848, 9.554], [4.324, 3.213, 6.369], [1.137, 1.319, 6.185], [6.629, 0.207, 6.387], [0.399, 10.289, 8.339], [4.559, 6.758, 7.699], [2.25, 4.47, 10.268], [2.496, 1.35, 12.862], [2.836, 3.386, 5.727], [2.194, 7.564, 6.915], [0.809, 8.086, 10.185], [7.838, 1.337, 8.504], [1.468, 3.228, 9.581], [9.612, 5.95, 10.3], [4.456, 1.588, 6.498], [9.061, 9.274, 10.037], [6.136, 6.929, 12.065], [9.487, 1.362, 12.307], [5.392, 5.551, 9.829], [4.442, 9.779, 9.7], [3.621, 0.141, 10.768], [5.572, 2.807, 11.741], [0.028, 6.51, 5.766], [9.914, 10.307, 12.327], [10.154, 7.907, 7.92], [0.099, 6.941, 11.138], [5.563, 3.87, 5.493], [4.366, 4.037, 7.792], [1.549, 2.539, 13.478], [4.326, 9.26, 6.546], [7.028, 4.199, 6.195], [9.348, 4.702, 9.319], [9.622, 7.73, 12.15], [3.38, 8.829, 8.911], [7.637, 2.713, 6.403], [5.441, 8.918, 10.615], [4.056, 2.697, 11.233], [1.472, 2.885, 6.463], [3.804, 5.759, 11.94], [7.478, 9.242, 12.161], [6.004, 8.569, 12.107], [0.607, 7.782, 6.597], [2.364, 5.049, 11.797], [0.201, 0.11, 6.718], [8.99, 9.133, 11.675], [6.014, 4.329, 12.011], [0.094, 2.401, 12.765], [8.246, 1.474, 13.372], [5.198, 9.048, 13.407], [1.792, 2.91, 8.055], [9.182, 0.542, 6.406], [5.334, 5.688, 11.435], [7.829, 2.242, 9.837], [9.522, 5.233, 7.816], [6.438, 2.05, 10.633], [1.73, 1.882, 10.416], [10.381, 8.952, 9.152], [7.81, 1.194, 6.903], [5.103, 0.162, 6.939], [3.623, 8.076, 7.485], [10.415, 3.555, 9.636], [8.955, 1.703, 10.846], [5.194, 0.178, 8.547], [0.514, 9.245, 5.882], [6.644, 5.122, 7.49], [0.252, 3.848, 5.99], [9.777, 5.136, 6.229], [2.985, 1.474, 11.334], [2.155, 3.954, 12.963], [8.309, 4.967, 5.507], [10.067, 1.805, 18.299], [5.567, 8.459, 21.494], [5.568, 5.74, 21.31], [2.07, 6.995, 22.892], [2.069, 5.741, 21.31], [3.6, 6.45, 15.299], [5.73, 5.586, 19.199], [5.565, 1.739, 22.883], [5.602, 7.476, 19.085], [3.815, 0.446, 23.248], [9.348, 6.717, 16.254], [7.316, 9.577, 21.78], [0.317, 4.332, 21.798], [2.064, 3.214, 21.501], [10.519, 8.141, 17.209], [7.314, 2.886, 23.317], [9.064, 1.739, 22.886], [9.067, 3.218, 21.505], [9.231, 1.226, 15.66], [3.681, 3.169, 18.123], [3.854, 9.814, 19.55], [7.316, 8.141, 23.314], [2.06, 0.491, 21.297], [9.071, 5.746, 21.316], [9.064, 0.492, 21.297], [2.069, 8.461, 21.494], [2.091, 4.349, 17.637], [0.314, 2.886, 23.319], [5.565, 0.488, 21.296], [1.404, 2.354, 15.038], [3.817, 4.329, 21.79], [2.291, 0.365, 19.236], [0.241, 4.326, 19.678], [5.632, 0.841, 19.094], [3.818, 8.143, 23.312], [1.812, 5.63, 19.029], [5.235, 9.548, 15.369], [9.025, 0.165, 19.16], [7.193, 9.729, 19.618], [3.839, 4.69, 19.627], [5.568, 6.993, 22.893], [7.431, 5.281, 15.522], [6.009, 7.741, 16.034], [4.985, 3.725, 14.904], [7.314, 0.445, 23.253], [3.82, 5.698, 23.265], [5.655, 2.031, 13.169], [8.974, 4.404, 17.294], [5.406, 2.269, 17.771], [3.818, 9.578, 21.776], [7.318, 4.416, 19.679], [7.69, 1.733, 19.205], [7.318, 5.698, 23.27], [0.872, 10.022, 17.037], [9.068, 8.464, 21.502], [0.467, 7.057, 18.695], [6.814, 8.428, 17.926], [5.567, 3.213, 21.498], [0.325, 5.699, 23.273], [2.064, 1.739, 22.884], [5.766, 10.055, 17.392], [5.418, 5.694, 15.699], [8.994, 3.445, 19.076], [2.355, 1.631, 17.62], [0.319, 9.58, 21.778], [0.312, 0.444, 23.253], [9.07, 6.996, 22.898], [0.643, 1.397, 16.608], [7.316, 4.332, 21.795], [7.256, 10.289, 14.982], [3.815, 2.887, 23.314], [0.322, 8.142, 23.312], [7.976, 1.096, 14.855], [2.95, 7.038, 17.691], [3.461, 8.846, 15.967], [4.697, 1.148, 15.222], [3.752, 1.857, 19.66], [6.971, 2.267, 15.268], [0.392, 9.972, 19.671], [2.837, 7.445, 16.221], [1.373, 7.512, 15.798], [5.037, 4.931, 17.386], [8.792, 9.138, 17.746], [7.454, 6.322, 17.804], [5.48, 2.316, 14.695], [8.341, 5.674, 16.692]]}, "run_times": ["melt and quench of 2 cells with the learned potential PET-MAD, 64 runs (158 atoms): 2,179 to 6,415 s each on 4 vCPUs (AMD EPYC, Intel Xeon).", "r²SCAN relaxation, 128 runs (158 atoms): 103 to 735 s each on 16 vCPUs (AMD EPYC, Intel Xeon).", "HSE06 single point, 4 runs (158 atoms): 361 to 470 s each on 16 vCPUs (AMD EPYC)."]}